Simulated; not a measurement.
{"conductor": "Ni (fcc)", "space_group": "Fm-3m (225)", "shape": "a free-standing wire along [100]", "atoms_in_the_bare_cut's_repeat": "Ni9", "nominal_diameter_nm_at_PBEsol's_lattice": 0.59, "series": ["The wires of Ni (fcc) along [100]"], "about": "The ballistic conductance counts the channels that are open along the current, with the atoms at rest. It's the most that this perfect periodic structure could pass, with ideal contacts, and isn't a resistivity: a real line conducts far less once it's longer than a mean free path, and roughness can scatter its surface's states most.", "method": "Plane-wave PAW DFT in VASP, in PBEsol, r²SCAN and RPBE, at 450 eV, with the datasets Ni, about 11 Å of vacuum and no dipole correction. The structure is PBEsol's, and in r²SCAN and RPBE it's scaled evenly to that method's own bulk volume, without being relaxed again. The self-consistent run, which gives the work function, has a Gaussian smearing of 0.06 eV, and k-points that span 60 Å or more. In its fixed potential we took the bands and their slopes at 76 k-points in PBEsol, on a mesh that is 4 times as fine near the Fermi level. Our own script then continued each level linearly across its cell of that mesh, found the chemical potential at 300 K, and averaged the number of open channels over the electrons' energies. The bulk's values are calculated likewise, along the same direction. The nominal diameter and cross-section are those of a cylinder that holds the conductor's atoms at the bulk's mean volume for an atom. The excess energy is at 0 K, over as much of the bulk crystal as its atoms make. 1 fΩ m² is 10⁻¹⁵ Ω m², and one quantum is 77.5 µS.", "structure_found_by": "Of the round cuts of about this diameter through the crystal, we took the one that breaks the fewest bonds for its girth, by a count of bonds and not by DFT. It keeps PBEsol's bulk lattice along its axis, in the shortest repeat. PBEsol relaxed all its atoms, both as cut and from a shaken start with no symmetry. The shaken one ended no lower, to within 5 meV, so PBEsol then relaxed the other. Longer repeats and other packings weren't searched, so it needn't be the lowest form, and a real wire might reconstruct or break up. PBEsol's relaxation has 0.1 eV of smearing, and k-points that span 80 Å or more. With those it also tried a start with parallel moments and one with mixed signs. As in the bulk, it was relaxed with moments, and the lowest state was kept. The other methods start from its moments. Each method's final run also started from larger moments, whose state is taken, with no further relaxation, if it's over 3 meV lower. PBEsol was also searched again with its final run's settings, from parallel and mixed moments, and the lowest settled state is taken if it's over 3 meV lower, in that method alone and with no further relaxation. Another magnetic order may be lower still.", "tests": "Our sums gave free electrons' exact conductance within 1% in one, two and three dimensions, but they can miscount at a node or a small gap, usually upwards, unless the mesh there is very fine. Several metals' bulk conductances are within about 1% of those that a second code, our DFT code, gave by another method, and CoSi's and CuAl2's within 3%. A finer mesh moved most tested bulks' by at most about 1%. In six wires, of Cu, Ru, Mo, NiAl, CoSi and NbAs, a cutoff of 600 eV, 5 Å more vacuum or denser k-points in the self-consistent run moved r²SCAN's conductance by at most 1.3%, its excess energy by 0.2% and its work function by 0.09 eV (2%). Two other settings matter more. ", "lab_check": "The conductance hasn't been checked against measurements. The work functions missed our check, on 24 clean faces of ten elements, in films of 1.5 nm or more, against Derry, Kern and Worth's recommended values (as arXiv:1902.07811 quotes them). On average r²SCAN's were 0.28 eV (5.9%) off, PBEsol's 0.20 eV (4.2%) and RPBE's 0.41 eV (8.7%), mostly too low, where our mark was 5%. Their changes between faces were 38 to 43% off, against a mark of 35%, though about 89% had the right sign.", "doubts": ["Some of these results are doubtful; see the notes after them."], "results": {"PBEsol": {"ballistic_conductance_along": {"[100]": {"in_quanta_of_2e2_over_h": 4.24, "per_area_of_the_cross_section_per_fOhm_m2": 1.22, "the_bulk's_per_fOhm_m2": 1.94, "over_the_bulk's": 0.628, "quanta_with_the_chemical_potential_shifted_by_eV": {"-0.2": 3.82, "-0.1": 3.56, "+0.1": 6.37, "+0.2": 5.43}, "percent_in_the_up_spin": 47, "conductivity_over_the_bulk's_if_all_states_had_one_lifetime": 0.676}}, "density_of_states_at_the_chemical_potential_per_eV_and_atom_of_the_conductor": 2.45, "the_bulk's_density_of_states": 1.67, "work_function_eV": 4.38, "excess_energy_eV_per_atom": 1.32, "excess_energy_per_nominal_surface_J_m2": 2.99, "moments_in_the_atoms'_spheres_muB": {"least": 0.7, "most": 0.81, "sum": 6.82}}, "r²SCAN": {"lengths_scaled_by": 1.0049, "ballistic_conductance_along": {"[100]": {"in_quanta_of_2e2_over_h": 4.86, "per_area_of_the_cross_section_per_fOhm_m2": 1.38, "the_bulk's_per_fOhm_m2": 1.68, "over_the_bulk's": 0.822, "quanta_with_the_chemical_potential_shifted_by_eV": {"-0.2": 3.16, "-0.1": 3.88, "+0.1": 5.66, "+0.2": 6.44}, "percent_in_the_up_spin": 52, "conductivity_over_the_bulk's_if_all_states_had_one_lifetime": 0.9}}, "density_of_states_at_the_chemical_potential_per_eV_and_atom_of_the_conductor": 1.12, "the_bulk's_density_of_states": 1.2, "work_function_eV": 4.16, "excess_energy_eV_per_atom": 1.277, "excess_energy_per_nominal_surface_J_m2": 2.86, "moments_in_the_atoms'_spheres_muB": {"least": 0.85, "most": 0.88, "sum": 7.83}}, "RPBE": {"lengths_scaled_by": 1.026, "ballistic_conductance_along": {"[100]": {"in_quanta_of_2e2_over_h": 4.37, "per_area_of_the_cross_section_per_fOhm_m2": 1.19, "the_bulk's_per_fOhm_m2": 1.76, "over_the_bulk's": 0.676, "quanta_with_the_chemical_potential_shifted_by_eV": {"-0.2": 3.93, "-0.1": 3.5, "+0.1": 6.02, "+0.2": 5.56}, "percent_in_the_up_spin": 46, "conductivity_over_the_bulk's_if_all_states_had_one_lifetime": 0.736}}, "density_of_states_at_the_chemical_potential_per_eV_and_atom_of_the_conductor": 2.29, "the_bulk's_density_of_states": 1.73, "work_function_eV": 4.12, "excess_energy_eV_per_atom": 1.027, "excess_energy_per_nominal_surface_J_m2": 2.21, "moments_in_the_atoms'_spheres_muB": {"least": 0.73, "most": 0.83, "sum": 7.01}}}, "agreement_on_the_conductance_per_area": {"[100]": {"range_across_methods_as_percent_of_their_mean": 15, "it_is": "below the bulk's in every method"}}, "inside_the_wire": {"about": "In PBEsol. The shares of the conductance along [100] weigh each state by its projections on the atoms' spheres, which favour d orbitals.", "a_bond_joins_atoms_of_the_ideal_cut_within_A": 2.94, "percent_of_the_bulk's_bonds_lost": 41, "mean_change_in_a_bond's_length_percent": -2.6, "widest_distance_across_between_nuclei_A": 4.6, "percent_of_atoms_that_lost_a_bond": 89, "percent_of_the_conductance_on_those": 89}, "structure_in_PBEsol": {"repeat_A": [[3.4617, 0.0, 0.0]], "currents'_directions": {"[100]": [1.0, 0.0, 0.0]}, "atoms_A": [["Ni", 0.0, 3.975, 6.885], ["Ni", 1.731, 5.175, 5.685], ["Ni", 1.731, 5.175, 8.084], ["Ni", 1.731, 2.775, 5.685], ["Ni", 1.731, 2.775, 8.085], ["Ni", 0.0, 6.283, 6.885], ["Ni", 0.0, 3.975, 4.577], ["Ni", 0.0, 3.975, 9.193], ["Ni", 0.0, 1.667, 6.885]], "their_moments_muB": [0.68, 0.72, 0.72, 0.72, 0.72, 0.79, 0.79, 0.79, 0.79]}, "notes_on_the_results": {"doubts": ["In PBEsol the conductance changes by over half within 0.1 eV of the chemical potential, so a small error in the levels would move it much."]}, "run_times": ["PBEsol relaxation of a bulk crystal, in VASP, 2 runs (1 atoms): 11 to 24 s each on 16 vCPUs (AMD EPYC, Intel Xeon).", "PBEsol bands of a bulk crystal, in VASP (1 atoms): 44 s on 16 vCPUs (AMD EPYC).", "r²SCAN relaxation of a bulk crystal, in VASP, 2 runs (1 atoms): 54 to 55 s each on 16 vCPUs (AMD EPYC, Intel Xeon).", "r²SCAN bands of a bulk crystal, in VASP (1 atoms): 229 s on 16 vCPUs (AMD EPYC).", "RPBE relaxation of a bulk crystal, in VASP, 2 runs (1 atoms): 16 to 18 s each on 16 vCPUs (AMD EPYC, Intel Xeon).", "RPBE bands of a bulk crystal, in VASP (1 atoms): 101 s on 16 vCPUs (AMD EPYC).", "PBEsol relaxation of a wire, in VASP, 3 runs (9 atoms): 133 to 271 s each on 16 vCPUs (AMD EPYC, Intel Xeon).", "PBEsol single point of a wire, in VASP, 5 runs (9 atoms): 159 to 602 s each on 16 vCPUs (AMD EPYC, Intel Xeon).", "PBEsol bands of a wire, in VASP (9 atoms): 660 s on 16 vCPUs (AMD EPYC).", "PBEsol single point of a bulk crystal, in VASP (1 atoms): 55 s on 16 vCPUs (Intel Xeon).", "r²SCAN bands of a wire, in VASP (9 atoms): 1,873 s on 16 vCPUs (AMD EPYC).", "r²SCAN single point of a wire, in VASP (9 atoms): 335 s on 16 vCPUs (AMD EPYC).", "r²SCAN single point of a bulk crystal, in VASP (1 atoms): 85 s on 16 vCPUs (AMD EPYC).", "RPBE bands of a wire, in VASP (9 atoms): 515 s on 16 vCPUs (Intel Xeon).", "RPBE single point of a wire, in VASP (9 atoms): 162 s on 16 vCPUs (AMD EPYC).", "RPBE single point of a bulk crystal, in VASP (1 atoms): 46 s on 16 vCPUs (Intel Xeon)."]}